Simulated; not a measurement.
{"formula": "KSnVCl6", "space_group": "P312", "property": "Mössbauer parameters", "of": {"nucleus": "119Sn"}, "method": {"name": "r²SCAN+rVV10", "program": "dft", "known_error": "In our tests its isomer shifts missed 27 measured ones by 0.12 mm/s on average, and its splittings were typically a quarter off, and too large for tin(II)."}, "notes": ["The parameters are for atoms at rest. Velocities are for the γ ray of 23.87 keV. They are calculated without the U, on the structure and in the magnetic order that r²SCAN+U+rVV10 gave. The splitting has the sign of eQVzz, for the excited level's tabulated quadrupole moment Q of −132 mb (Stone, IAEA, INDC(NDS)-0833, 2021).", "The hyperfine field rests on the calculated magnetic order, leaves out its orbital and dipolar parts, and isn't given as a value. At Sb in Pd₂MnSb it was 15% too large (Phys. Rev. C 13, OSTI 7362589).", "The isomer shift is against CaSnO₃ or SnO₂, from the density at the nucleus by a straight line that is fitted to the measured shifts of 27 sites. How well it ranks similar crystals hasn't been tested.", "Spin–orbit coupling is left out, which can move the gradients at and beside Sn. In our tests it moved some heavy elements' by next to nothing, and Bi's in Bi₂Se₃ by over half.", "The gradients are those of the magnetic state, whose order, uneven filling of the orbitals or slight distortion can give a site a gradient or an asymmetry that the structure's symmetry forbids.", "The remaining notes are on the crystal's structure and ground state.", "In our tests on five chlorides and bromides, the gap in r²SCAN with a U was up to 1.5 eV too narrow.", "r²SCAN+U+rVV10 can choose the wrong magnetic order, or give one to a crystal that really has none."], "caution": "The crystal's structure or ground state is in some doubt; see the notes after the results.", "structure": {"cell": {"a": 6.876, "c": 6.323}, "sites": [["K", "1a", 0, 0, 0], ["Sn", "1d", "1/3", "2/3", 0.5], ["V", "1f", "2/3", "1/3", 0.5], ["Cl", "6l", 0.3874, 0.0443, 0.7209]], "relaxed_in": "r²SCAN+U+rVV10 (U = 1 eV on V)", "starting_structure": "a calculated one from the Alexandria database"}, "values": {"sites": {"Sn": {"isomer_shift_mm_per_s": 4.22, "quadrupole_splitting_mm_per_s": -0.31, "Vzz_1e21_V_per_m2": 3.68, "asymmetry": 0, "Vzz_axis": "along c", "contact_hyperfine_field_T": null}}}, "ground_state": {"method": "r²SCAN+U+rVV10", "program": "dft", "energy_above_hull_meV_per_atom": 69, "magnetic_order": "ferromagnetic", "kind_of_order_is_decided_in_this_method": false}, "notes_on_the_results": {"notes": ["At Sn the calculation gives a contact hyperfine field of −41.8 T, counted as positive along the crystal's net spin moment.", "By Löwdin's projections, Sn's valence shell holds 1.92 s and 1.31 p electrons, of which the p orbital along the axis of Vzz holds 0.40 electrons, and the two across it 0.46 each on average. These counts move charge from anions to cations, so they compare only between sites with like neighbours, and to about 0.03 electron. In our tests an imbalance of under 0.2 electron followed the gradient poorly. In a few test crystals an s electron was worth about +3.6 mm/s of shift, and a p electron −0.4.", "The remaining notes are on the crystal's structure and ground state.", "The magnetic order is undecided, since the lowest states are too close to rank with confidence.", "The gap depends on the order: in r²SCAN+U+rVV10 and on the same k-points, another state, with opposed spins and no net moment, has a gap that is 0.07 eV wider.", "The electrons with a U may settle in several states, and this is the lowest that a search found in this cell."]}, "run_times": {"this_property": ["r²SCAN+rVV10 single point, 3 runs (9 atoms, spin-polarised): from 86 s (4×4×4 k-mesh) to 2.3 min (150 k-points) on 4 vCPUs (Intel Xeon), summing to 5.5 min.", "r²SCAN+rVV10 single point with electric field gradients (9 atoms, 150 k-points, spin-polarised): 2.1 min on 4 vCPUs (Intel Xeon).", "Together these used 31 vCPU-minutes."]}}